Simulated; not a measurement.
{"molecule": "B(CH2SiMe3)Cl2", "what": "The cross section and rate for the ionisation of dichloro(trimethylsilylmethyl)borane by electrons, with its polarisability, in the gas", "formula": "C4H11BCl2Si", "ligands": {"CH2SiMe3": "trimethylsilylmethyl"}, "about": "Each species is calculated as one molecule in vacuum, in its lowest form found. Molecules are chosen to fill series, and some have never been made.", "series": ["The ions of M(CH2SiMe3)Cl2, in the gas", "The ions of BCl2X, in the gas"], "method": {"structure": "The lowest form found of the neutral, a singlet, from starts that the learned potential OrbMol-v2 proposed. It was relaxed in ωB97X-D3(BJ), in PySCF.", "cross_section": "The binary-encounter-Bethe (BEB) model of Kim and Rudd (Phys. Rev. A 50, 3954), a formula with no fitted constant, on the binding and kinetic energies of Hartree–Fock orbitals from PySCF 2.15.1. Those are in def2-TZVP. The level with the largest share (97%) of the orbital that ωB97X-D3(BJ)'s ion lacks is moved to ωB97M-V's vertical ionisation energy, as is any that lies above that, and the others keep Hartree–Fock's energies, which are often too deep. The rates depend strongly on those levels, so they're rougher than the peak. It's the total over all the ions that a collision gives, but leaves out excitation followed by autoionisation. Orbitals of like energies are listed together. Atoms beyond Ne have that basis uncontracted, and SBKJC core potentials, after Huo and Kim (Chem. Phys. Lett. 319, 576). Ionisation from those cores is left out.", "on_G₀W₀'s_levels": "The same sum, on ωB97X-D3(BJ)'s orbitals in that basis, with their binding energies from PySCF's G₀W₀ (density-fitted, by analytic continuation), and with no level moved. Each estimates a band of the photoelectron spectrum, without spin–orbit coupling, though beyond about 20 eV a real band often breaks up into satellites. Levels that DFT puts deeper than 40 eV only keep DFT's energies, and are marked so. A level's make-up is Löwdin's, in the free atoms' orbitals.", "dipole_and_polarisability": "ωB97M-V without its VV10 term, in PySCF, with all electrons in x2c-TZVPPall and diffuse functions. The polarisability is the electronic part alone, from the dipole in small static fields."}, "checks_against_measurements": ["On 13 measured peak cross sections of main-group molecules (etchants, CO2 and halides of Si, Ga, Ge and Sn), BEB on Hartree–Fock's levels is off by a mean of 1.54 Å² (20.6%), and it misses the limits that were set beforehand (20% in values, 50% in their differences, and 85% of those with the right sign). Its mean signed error is -9.8%, and its largest is 3.71 Å². Its differences between related molecules are 38% off, and 10 of the 11 that are clearly not zero have the right sign. On those 13, BEB on G₀W₀'s levels is off by 22.7%, and misses the limits too. On 7 more (alcohols, oxides of nitrogen and C2H2), which are too few to judge, the two are off by 12.5% and 20.6%, or 16.1% and 19.5% with a rough value for SiMe4.", "The rates, and the cross sections away from the peak, aren't checked.", "On 240 measured photoelectron bands up to 20 eV, of 50 small closed-shell molecules with no metal (matched in order), G₀W₀ is off by a mean of 0.24 eV (1.6%) and at most 1.0 eV, which passes the limit of 3% that was set beforehand. On 58 measured first bands of closed shells, many with heavy atoms, G₀W₀ is off by a mean of 0.15 eV (1.3%) and at most 0.5 eV, which passes the limit of 3% that was set beforehand. Radicals' aren't checked.", "On 16 measured polarisabilities (of hydrides, halides, three metallocenes and OsO4), ωB97M-V is off by a mean of 0.31 Å³ (3.6%), which passes the limit of 6% that was set beforehand, as do its trends. It had no case like this one, so this counts as unchecked."], "vertical_ionisation_energy_eV": {"ωB97M-V": 10.42, "PBE0-D3(BJ)": 10.08, "r²SCAN-D4": 9.78, "B2GP-PLYP-D3(BJ)": 10.4, "CCSD(T)": 10.54}, "Hartree–Fock_orbitals_[binding_eV,kinetic_eV,electrons]": [[11.5, 29.4, 2, "moved to the ionisation energy"], [11.8, 28.8, 4], [12.1, 25.6, 2], [12.6, 25.0, 4], [13.9, 22.4, 2], [14.4, 26.9, 4], [14.8, 26.0, 4], [15.3, 24.4, 4], [15.7, 23.3, 4], [16.6, 23.0, 2], [17.2, 20.8, 2], [18.3, 27.4, 2], [25.3, 33.1, 6], [26.9, 27.5, 2], [29.7, 15.5, 2], [31.0, 15.9, 2], [209.6, 296.8, 2], [304.9, 435.9, 8]], "BEB_cross_section_Å²": {"12 eV": 0.228, "15 eV": 2.02, "20 eV": 7.19, "30 eV": 14.6, "50 eV": 20.6, "70 eV": 21.7, "100 eV": 21.0, "200 eV": 16.4, "500 eV": 9.44, "1000 eV": 5.68}, "its_peak": {"eV": 72, "Å²": 21.7}, "BEB_rate_coefficient_for_Maxwellian_electrons_m³_per_s": {"kT = 2 eV": {"value": 3e-16, "with_the_methods'_highest_and_lowest_ionisation_energies": [3e-16, 3.5e-16]}, "kT = 3 eV": {"value": 3.1e-15, "with_the_methods'_highest_and_lowest_ionisation_energies": [3.1e-15, 3.4e-15]}, "kT = 5 eV": {"value": 2.4e-14, "with_the_methods'_highest_and_lowest_ionisation_energies": [2.4e-14, 2.5e-14]}, "kT = 10 eV": {"value": 1.4e-13, "with_the_methods'_highest_and_lowest_ionisation_energies": [1.4e-13, 1.4e-13]}}, "on_G₀W₀'s_levels": {"G₀W₀_levels_[binding_eV,kinetic_eV,electrons,make-up]": [[10.8, 30.2, 2, "55% C 2p, 24% Cl 3p"], [11.1, 29.3, 4, "62% C 2p"], [11.4, 26.1, 2, "83% Cl 3p"], [11.9, 25.4, 4, "80% Cl 3p"], [13.1, 22.9, 2, "61% Cl 3p"], [13.6, 27.5, 4, "46% C 2p, 33% H 1s"], [13.9, 26.5, 4, "50% C 2p, 31% H 1s"], [14.4, 24.7, 4, "54% C 2p, 30% H 1s"], [14.7, 23.3, 4, "49% C 2p, 23% H 1s"], [15.5, 23.2, 2, "39% C 2p, 26% Cl 3p"], [15.9, 21.2, 2, "55% C 2p"], [16.8, 27.7, 2, "47% Cl 3p"], [22.2, 33.9, 6, "50% C 2s, 34% H 1s"], [23.4, 27.4, 2, "46% C 2s, 26% H 1s"], [25.1, 15.7, 2, "79% Cl 3s, 20% B 2p"], [26.1, 16.2, 2, "71% Cl 3s"], [188.8, 296.4, 2, "99% B 1s", "DFT's"], [279.0, 435.5, 8, "99% C 1s", "DFT's"]], "BEB_cross_section_Å²": {"12 eV": 0.428, "15 eV": 2.95, "20 eV": 8.95, "30 eV": 17.2, "50 eV": 23.4, "70 eV": 24.4, "100 eV": 23.3, "200 eV": 18.0, "500 eV": 10.3, "1000 eV": 6.17}, "its_peak": {"eV": 69, "Å²": 24.4}, "BEB_rate_coefficient_for_Maxwellian_electrons_m³_per_s": {"kT = 2 eV": 4.2e-16, "kT = 3 eV": 4.1e-15, "kT = 5 eV": 3e-14, "kT = 10 eV": 1.7e-13}, "agreement": "Its first level, at 10.76 eV, is 3% above ωB97M-V's vertical ionisation energy. Its peak is 12% above that on Hartree–Fock's levels, and its rate at kT = 3 eV is 32% above theirs."}, "in_ωB97M-V": {"dipole_moment_D": 2.14, "mean_polarisability_Å³": 17.3}, "atoms_in_ωB97X-D3(BJ)_Å": "B 0.000 0.000 0.000; C 2.940 -1.411 1.303; Si 1.736 -0.325 2.233; C 0.499 -1.377 3.159; C 2.658 0.784 3.424; C 0.823 0.810 1.010; H 3.636 -0.809 0.697; H 3.537 -2.012 2.008; H 2.420 -2.104 0.624; H -0.263 -0.754 3.655; H 1.007 -1.973 3.934; H -0.025 -2.073 2.486; H 3.215 0.186 4.164; H 3.382 1.423 2.894; H 1.965 1.440 3.974; H 0.186 1.461 1.628; H 1.607 1.405 0.517; Cl -1.667 -0.459 0.327; Cl 0.697 -0.578 -1.509", "run_times": ["ωB97X-D3(BJ) relaxations of a neutral species, with its vibrations, and its single points in four functionals and with spin–orbit coupling, and its ions at that structure, its Hartree–Fock orbitals and its dipole in small fields, in PySCF (19 atoms): 974 s on 8 vCPUs (AMD EPYC).", "ωB97X-D3(BJ) single points of a neutral and its cation, with the neutral's Hartree–Fock orbitals and G0W0 levels, in PySCF (19 atoms): 370 s on 8 vCPUs (AMD EPYC)."]}